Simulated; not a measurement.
{"formula": "Cs2LiYBi2", "space_group": "Ibam", "property": "spin–orbit splittings at the band edges", "method": {"name": "r²SCAN with spin–orbit coupling", "program": "dft", "known_error": "In our tests on 11 semiconductors with no atom heavier than tellurium, r²SCAN's split-off energies were typically 5% under the measured ones (in Carrier and Wei, arXiv:cond-mat/0403409), while its gaps are usually too narrow, and its spin splittings have had only one test against measurement (Sakano et al., arXiv:1205.3005)."}, "notes": ["The bands, and so the gap, were made self-consistent with spin–orbit coupling, with no atom moved.", "The crystal has an inversion, which with time reversal keeps every level twofold, so no band's spins are split.", "Coordinates of k are in the reciprocal axes of the conventional cell.", "The remaining notes are on the crystal's structure and ground state.", "Without spin–orbit coupling, the gap in r²SCAN+rVV10 of a compound of Pb, Bi or Po can be far wider than the real one, as it is in PbTe and Bi₂Te₃.", "With spin–orbit coupling a gap in r²SCAN+rVV10 is usually too narrow, so it needn't be nearer the real one than the gap without."], "structure": {"cell": {"a": 7.44, "b": 17.431, "c": 7.544}, "sites": [["Cs", "8j", 0.2214, 0.1794, 0], ["Li", "4a", 0, 0, 0.25], ["Y", "4b", 0.5, 0, 0.25], ["Bi", "8j", 0.2474, 0.4089, 0]], "relaxed_in": "r²SCAN+rVV10", "starting_structure": "a guess, made by putting other elements into another crystal's structure, and relaxing or resizing it with learned potentials"}, "values": {"r²SCAN_gap_without_the_coupling_eV": 1.24, "r²SCAN_gap_with_the_coupling_eV": 1.05, "valence_top_at": "near k = (0.5, 0, 0)", "conduction_bottom_at": "near k = (0.54, 0.04, 0)", "valence_spin_splitting_meV": 0, "valence_spin_splitting_coefficient_α_eV_Å": 0, "conduction_spin_splitting_meV": 0, "conduction_spin_splitting_coefficient_α_eV_Å": 0}, "ground_state": {"method": "r²SCAN+rVV10", "program": "dft", "energy_above_hull_meV_per_atom": 14, "magnetic_order": "none"}, "notes_on_the_results": {"notes": ["Without the coupling, neither edge is a threefold level that lies clear of the other bands, so no split-off energy is given.", "The remaining notes are on the crystal's structure and ground state.", "The crystal lies 14 meV per atom above another structure of this formula, one from our own calculations in space group P4_2/nmc."]}, "run_times": {"this_property": ["r²SCAN single point, 2 runs (12 atoms): 6 s (3×3×3 k-mesh) and 11 s (75 k-points) on 4 vCPUs (Intel Xeon).", "r²SCAN single point with band energies (12 atoms, 3×3×3 k-mesh, bands at 46 k-points): 11 s on 16 vCPUs (Intel Xeon).", "r²SCAN single point with band energies, 2 runs (12 atoms, 3×3×3 k-mesh): 11 s (bands at 13 k-points) and 14 s (bands at 24 k-points) on 4 vCPUs (Intel Xeon).", "r²SCAN+SOC single point with band energies (12 atoms, 3×3×3 k-mesh, with a search for the band edges over many further k-points): 19 s on 16 vCPUs (Intel Xeon).", "Together these used 11 vCPU-minutes."]}}